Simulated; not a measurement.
{"formula": "Rb4Ag2BiSb", "space_group": "Amm2", "property": "relaxed structure and formation energy", "method": {"name": "r²SCAN+rVV10", "program": "dft"}, "notes": ["A learned potential took the relaxation's first steps, and DFT finished it. No distortion of lower symmetry was looked for, except any that an order of spins or orbitals brings, so the crystal may be unstable against one.", "The values with spin–orbit coupling rest on a further run, with no atom moved. All the others leave it out.", "The hull is built from a list of measured and predicted phases of these elements, in the same method. Most of those were relaxed by a learned potential and then loosely by DFT, which in a few left the potential's cell as it was.", "In our tests the cohesive energies of 22 transition metals missed by 0.4 eV per atom on average, and a compound carries its elements' errors in proportion.", "Without spin–orbit coupling, which lowers free atoms of Tl, Pb, Bi and Po, the cohesive energy is too high.", "A label such as Rb1 counts that element's sites, in the structure's order.", "The formation energy is relative to bcc Rb, fcc Ag, rhombohedral Bi and rhombohedral Sb.", "Our list of phases has no other structure of this formula, so none was compared.", "The gap in r²SCAN+rVV10 is typically 20 to 30% too narrow, by our tests.", "With spin–orbit coupling a gap in r²SCAN+rVV10 is usually too narrow, so it needn't be nearer the real one than the gap without."], "values": {"formation_energy_eV_per_atom": -0.426, "energy_above_hull_meV_per_atom": 0, "cohesive_energy_eV_per_atom": 2.3, "band_gap_eV": 1.39, "gap_is_direct": false, "least_direct_gap_eV": 1.43, "density_g_per_cm3": 4.9, "volume_Å3_per_atom": 37.64, "magnetic_order": "none", "formation_energy_with_spin_orbit_eV_per_atom": -0.42, "band_gap_with_spin_orbit_eV": 1.19, "least_direct_gap_with_spin_orbit_eV": 1.31, "dimensions_of_bonding": 3, "is_polar": true, "nearest_neighbours_Å": {"Ag–Sb": 2.7, "Ag–Bi": 2.77, "Rb–Rb": 3.69, "Rb–Sb": 3.72}, "neighbours": {"Rb1": "7 Rb at 3.69 to 4.59 Å, 2 Bi at 3.74 and 3.82 Å, 2 Sb at 3.81 Å and 4 Ag (2 at 3.81 and 2 at 4.22 Å)", "Rb2": "2 Sb at 3.72 and 3.78 Å, 7 Rb at 3.78 to 4.55 Å, 2 Bi at 3.84 Å and 4 Ag (2 at 3.88 and 2 at 4.12 Å)", "Ag": "1 Sb at 2.70 Å, 1 Bi at 2.77 Å (Sb–Ag–Bi 179°), 2 Ag at 3.17 and 3.33 Å and 8 Rb at 3.81 to 4.22 Å", "Bi": "2 Ag at 2.77 Å (74° apart) and 8 Rb (2 at 3.74, 2 at 3.82 and 4 at 3.84 Å)", "Sb": "2 Ag at 2.70 Å (72° apart) and 8 Rb (2 at 3.72, 2 at 3.78 and 4 at 3.81 Å)"}, "lowest_mixture_of_other_formulas": [{"formula": "Rb2AgBi", "space_group": "Cmcm", "share_of_atoms": 0.5, "formation_energy_eV_per_atom": -0.386, "structure_is_by_analogy": true}, {"formula": "Rb2AgSb", "space_group": "Cmcm", "share_of_atoms": 0.5, "formation_energy_eV_per_atom": -0.466, "structure_is_by_analogy": true}], "energy_above_that_mixture_meV_per_atom": 0}, "structure": {"cell": {"a": 6.504, "b": 10.967, "c": 8.444}, "sites": [["Rb", "4d", 0, 0.1683, 0], ["Rb", "4e", 0.5, 0.1722, 0.304], ["Ag", "4c", 0.2562, 0, 0.6583], ["Bi", "2a", 0, 0, 0.3964], ["Sb", "2b", 0.5, 0, 0.9164]], "relaxed_in": "r²SCAN+rVV10", "before_relaxation": {"source": "a calculated one from the Open Quantum Materials Database", "space_group": "Amm2", "cell": {"a": 6.673, "b": 11.14, "c": 8.484}, "sites": [["Rb", "4d", 0, 0.1707, 0], ["Rb", "4e", 0.5, 0.1715, 0.3119], ["Ag", "4c", 0.2527, 0, 0.6592], ["Bi", "2a", 0, 0, 0.3932], ["Sb", "2b", 0.5, 0, 0.9149]]}}, "notes_on_the_results": {"notes": ["The relaxed crystal is itself among the listed phases, one from OQMD.", "No moments survive from a start with parallel spins.", "The band gap is indirect, from the zone-boundary point k = (0, 1, 0) to Γ. The least direct gap lies at Γ. Here k is in the reciprocal axes of the conventional cell."], "on_the_method": {"known_error": "On compounds with a large volume per atom in our tests, it missed measured formation enthalpies by 0.06 eV per atom and volumes by 1.7% on average. Its competing phases and elements may have used any of our builds. Put on one zero, their energies agreed within 0.13 meV per atom in nine of ten, but about one magnetic run in fifty ended in another state."}}, "run_times": {"relaxation_and_ground_state": ["The learned potential PET-MAD, first guess at the structure, which DFT may not use (8 atoms): 12 s on 4 vCPUs (AMD EPYC).", "r²SCAN+rVV10 single point, 2 runs (8 atoms): 20 s (3×3×3 k-mesh) and 38 s (36 k-points, spin-polarised) on 4 vCPUs (Intel Xeon).", "r²SCAN+rVV10 relaxation (8 atoms, 36 k-points, 6 steps): 19 s on 4 vCPUs (AMD EPYC).", "r²SCAN+rVV10 relaxation (8 atoms, 144 k-points, 4 steps): 11 s on 16 vCPUs (AMD EPYC).", "r²SCAN+rVV10 single point with band energies, 3 runs (8 atoms, 36 k-points): from 11 s (bands at 15 k-points) to 23 s (bands at 18 k-points) on 4 vCPUs, summing to 54 s.", "r²SCAN+rVV10+SOC single point with band energies, 2 runs (8 atoms, 3×3×3 k-mesh): 8 s (bands at 11 k-points) and 9 s (with a search for the band edges over many further k-points) on 16 vCPUs (AMD EPYC).", "Together these used 17 vCPU-minutes."]}}